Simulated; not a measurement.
{"formula": "Au", "space_group": "Fm-3m", "property": "the elastic constants, and the bulk, shear and Young's moduli", "method": {"name": "small strains, starting from the crystal as relaxed in vdW-DF2", "program": "VASP 6.6.1", "run_in": "vdW-DF2", "as_run": ["VASP strained the relaxed crystal, in vdW-DF2."], "in_general": "The cell is strained slightly along each independent direction, its atoms are relaxed, and the elastic constants are read from the stresses, in the ground state's own method and magnetic order. The moduli are Hill's means for a dense polycrystal at 0 K. They say how a perfect crystal gives at first, and nothing of when it yields or breaks. Our DFT code, VASP or ABINIT gives the forces and stresses, and our own scripts fit the constants to them. Outside our DFT code they also relax the atoms, and they correct VASP's stress for its cutoff."}, "notes": ["VASP strained the relaxed crystal, in vdW-DF2."], "structure": {"cell": {"a": 4.345}, "sites": [["Au", "4a", 0, 0, 0]], "relaxed_in": "vdW-DF2", "starting_structure": "a measured one from the Crystallography Open Database"}, "values": {"bulk_modulus_in_GPa": 87, "shear_modulus_in_GPa": 5, "Young's_modulus_in_GPa": 15}, "notes_on_the_results": {"notes": ["Elastic constants in GPa (atoms relaxed under strains of about 2%): C₁₁ = 92.5, C₁₂ = 84.6, C₄₄ = 6.3.", "A polycrystal, by Hill's mean: bulk modulus 87.2 GPa, shear modulus 5.2 GPa, Young's modulus 15.4 GPa, Poisson's ratio 0.47."]}, "run_times": {"this_calculation": ["The learned potential PET-OMat, finite-difference Hessian to precondition DFT's relaxation, 2 runs (1 atom): 1 s each on 4 vCPUs (AMD EPYC).", "VASP, vdW-DF2 relaxation in a fixed cell for the elastic constants, 2 runs (1 atom, 27×27×27 k-mesh, 1 step): 90 s to 2.2 min each on 16 vCPUs.", "Together these used 60 vCPU-minutes."]}}